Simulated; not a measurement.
{"property": "hyperfine couplings of a paramagnetic defect, as ESR and ENDOR would see them", "host": "4H-SiC", "formula": "SiC", "defect": "P on a site of Si next to vanadium (V, which isn't a vacancy) on a site of Si", "symbol": "P_Si–V_Si", "charge": 0, "spin_S": "1", "lies_on": "the quasi-cubic site of Si and the quasi-cubic site of Si", "method": "Every coupling is calculated by DFT, and not measured, in the plane-wave PAW program VASP 6.6.1 (a patched build), with the tensors as in Szász, Hornos, Marsman and Gali (Phys. Rev. B 88, 075202). Each is under its method's name: the screened hybrid HSE06; DD-PBE0, an unscreened hybrid with a share of 1/ε∞ = 0.151 of exact exchange (with ε∞ from r²SCAN in our DFT code); the meta-GGA r²SCAN; or the GGA PBEsol. With less exact exchange a trapped carrier tends to spread further. The cell has 160 sites, on r²SCAN's lattice from our DFT code, with the Γ point alone, a cutoff of 400 eV and the PAW files C, P_GW, Si_GW and V_pv. The starting structure and the spin came from an earlier search over sites, shapes and spins, in r²SCAN and HSE06 in our DFT code. HSE06 relaxed it at that spin, aiming at forces under 0.05 eV/Å. Each method was then made self-consistent at that one structure and spin, from HSE06's orbitals. To show the one k-point's error, which is probably smaller in the hybrids, PBEsol was also run on a 2×2×2 Monkhorst–Pack mesh. The contact term includes VASP's perturbative term for the core's polarisation at C and V, which VASP finds with a GGA's potential in every method. It leaves out the frozen core's polarisation at P and Si. No zero-field splitting is given, since this method can't give one for spins on heavier atoms or on separate anions. The calculation is scalar-relativistic, with no spin–orbit coupling, and so has no g shift and no orbital term. It has no vibrations either. Nuclear spins, moments and abundances are from EasySpin's table, after Stone (IAEA INDC(NDS)-0658 and 0650). For V the quadrupole moment is from Stone's later table (INDC(NDS)-0833).", "lab_check": "For transition-metal guests' own nuclei, the method missed its check against 28 measured couplings: HSE06's median error in a coupling's size was 39%, with 8 within 30%. DD-PBE0's was 39%, r²SCAN's 51% and PBEsol's 48%. Even the 16 d³ and d⁵ ions of V to Fe, which have little orbital moment, were all too small in size in HSE06, by 30 to 57%. The 5 d⁷ and d⁸ ions of Co, Ni and Cu, whose orbital term is left out, were all too large, by 15 to 216%. For nuclei other than transition-metal guests' own, the method passed its check against 73 measured couplings of 45 centres: HSE06's median error in a coupling's size was 7%, with 65 within 30%. DD-PBE0's was 7%, r²SCAN's 10% and PBEsol's 19%. HSE06's median error in 16 measured quadrupole couplings' sizes was 8%, and 58 of 71 centres had the point group of their source's model. Signs weren't checked, and many of the measured values were read from abstracts or from others' tables. Another 8 measured centres have no finished calculation.", "known_error": "In tests in HSE06 on a few centres, the largest coupling of the atom with the most spin changed by up to 7% in a cell twice as large (5 centres, in SiC, AlN, Si₃N₄ and HfO₂), by up to 3% with a higher cutoff and finer grids (9 centres), and by under 1% when relaxed further (10). In the first two of those tests, weaker couplings changed by up to 11% and 6%. All of those were at the Γ point. For five more centres in smaller cells of InGaZnO₄, In₂O₃ and ZnO, three of them at a mean-value point, the higher cutoff and finer grids changed none by over 4%. In narrower gaps the spin reaches further, and the errors are larger: for Se⁺ in Si, in PBEsol, 512 sites on a mesh changed the nearest Si's coupling by about 20%, and a weaker one by over a factor of two. Each PAW file was tested on a few small radicals or free ions, against all-electron X2C in PySCF in the same functional, with the coupling's operator by our own code. Each isotope below has VASP's error in a for the worst test with s-like spin, and for the worst with pure p or d spin, whose a comes from polarisation alone, where there was such a test. Those errors are percentages of the all-electron HSE06 value, and a positive one lies on the side away from zero. With p or d spin, much of r²SCAN's and PBEsol's difference from HSE06 in a is this error in the core's treatment, so b and the atoms' spins compare the functionals more fairly. The field gradients weren't tested in that way. Quadrupole couplings of B, Zn, Ga, Ge and In may be somewhat off. Searching 61 defects again, with three times the random moves, found a lower state at 7 of their 183 stable charges (4%).", "definitions": "Couplings are for H = S·A·I, with the state's whole spin S, and include the sign of the isotope's magnetic moment. The isotropic part a is the contact term. The axial part b is half of the dipolar principal value of largest size, so an axial tensor has a + 2b along its axis and a − b across it. At g = 2, 28.0 MHz splits a line by 1 mT. Vzz is the electric field gradient's principal value of largest size, and η is |Vxx − Vyy|/|Vzz|. In the methods other than HSE06, b and Vzz are from the principal values whose axes lie nearest to HSE06's. An atom's spin is the net spin, in electrons, of all the space that is nearer to it than to any other atom, so a vacancy's is shared among its neighbours. The parts by angular momentum are those within its PAW sphere, which misses much of a diffuse orbital and can take in some of a neighbour's. Places are in Å from the defect's middle. They and the axes are in the Cartesian frame of the primitive cell below. A small v is a vacancy.", "notes": ["Spin lies in the d shell of V. Except in high-spin d⁵ and octahedral d³, the missing orbital term can change its couplings by up to a factor of three, or even their sign."], "structure_in_HSE06": {"in_words": "One P lies on a 4-fold site of Si, with 4 C at 1.76 to 1.83 Å. One V lies on a 4-fold site of Si, with 4 C at 2.01 to 2.06 Å. Those two atoms are 3.11 Å apart.", "atoms_as_element_x_y_z_spin": ["P 0.79 1.34 0.03 0.01", "V -0.79 -1.34 -0.03 1.87", "C 0.89 -0.29 -0.61 0.01", "C 2.26 2.23 -0.56 0.00", "C -0.72 2.19 -0.57 0.00", "C 0.76 1.34 1.86 0.00", "C -2.44 -0.38 -0.63 -0.01", "C -0.78 -3.26 -0.64 -0.01", "C -0.78 -1.34 2.02 0.00"]}, "spin_on_all_atoms_by_element": {"HSE06": {"C": 0.01, "P": 0.01, "Si": 0.1, "V": 1.87}, "DD-PBE0": {"C": 0.03, "P": 0.01, "Si": 0.13, "V": 1.83}, "r²SCAN": {"C": 0.03, "P": 0.02, "Si": 0.14, "V": 1.81}, "PBEsol": {"C": 0.09, "P": 0.02, "Si": 0.2, "V": 1.69}, "PBEsol on the mesh": {"C": 0.1, "P": 0.02, "Si": 0.18, "V": 1.7}}, "isotopes": {"⁵¹V": {"I": "7/2", "γ/2π_MHz/T": 11.213, "Q_barn": -0.052, "natural_abundance_percent": 99.75, "tests_on_radicals": {"with pure d spin": {"all_electron_a_in_HSE06_MHz": -278, "VASP's_error_percent": {"HSE06": 1, "PBEsol": 5}}}}, "³¹P": {"I": "1/2", "γ/2π_MHz/T": 17.251, "natural_abundance_percent": 100.0, "tests_on_radicals": {"with s-like spin": {"all_electron_a_in_HSE06_MHz": 1159, "VASP's_error_percent": {"HSE06": 2, "r²SCAN": -4, "PBEsol": 3}}, "with pure p spin": {"all_electron_a_in_HSE06_MHz": 131, "VASP's_error_percent": {"HSE06": 14, "r²SCAN": -21, "PBEsol": 31}}, "VASP's_error_in_b_in_HSE06_percent": -1}}, "²⁹Si": {"I": "1/2", "γ/2π_MHz/T": -8.465, "natural_abundance_percent": 4.6832, "tests_on_radicals": {"with s-like spin": {"all_electron_a_in_HSE06_MHz": -416, "VASP's_error_percent": {"HSE06": 1, "r²SCAN": -5, "PBEsol": 2}}, "with pure p spin": {"all_electron_a_in_HSE06_MHz": -145, "VASP's_error_percent": {"HSE06": 3, "r²SCAN": -15, "PBEsol": 8}}, "VASP's_error_in_b_in_HSE06_percent": -1}}, "¹³C": {"I": "1/2", "γ/2π_MHz/T": 10.708, "natural_abundance_percent": 1.07, "tests_on_radicals": {"with s-like spin": {"all_electron_a_in_HSE06_MHz": 288, "VASP's_error_percent": {"HSE06": 1, "r²SCAN": 9, "PBEsol": 5}}, "with pure p spin": {"all_electron_a_in_HSE06_MHz": 83.2, "VASP's_error_percent": {"HSE06": 5, "r²SCAN": 40, "PBEsol": 19}}, "VASP's_error_in_b_in_HSE06_percent": 3}}}, "about_the_shells": "No symmetry was imposed on the runs. The approximate point group has those of the crystal's operations that keep the nearby atoms within 0.07 Å (0.2 Å in a flexible network, if its bonds match), and the main spins and their couplings within 15%, in HSE06 or on a mesh if one was run. Spins and tensors are averaged over it, since the supercell and its k-point often have less symmetry than the defect. Where they split like nuclei by more than that, the group found is too low. A shell is the nuclei of one element that lie about as far from the defect's middle and whose principal values match within about 5% of the largest, by symmetry or by chance. Its values are their mean, and its place, neighbours and axis are those of one of them. Only the defect's own atoms, those with the most spin and the most strongly coupled are given, and none that lies nearly as close to the defect's image in the next cell. The values are for one frozen structure, whose spin can be gathered on fewer atoms than ESR finds. A real centre that hops or tunnels between like distortions shows their average, and one on another of the host's sites may differ.", "approximate_point_group": "C1", "shells": [{"nucleus": "⁵¹V", "count": 1, "role": "the defect's own and the one with the most spin in HSE06", "place_Å": "-0.79 -1.34 -0.03", "neighbours": "4 C at 2.01 to 2.06 Å", "spin_on_each_atom": {"HSE06": 1.874, "DD-PBE0": 1.828, "r²SCAN": 1.809, "PBEsol": 1.689, "PBEsol on the mesh": 1.703}, "spin_in_its_sphere_in_HSE06": {"s": 0.016, "p": 0.007, "d": 1.807}, "isotropic_a_MHz": {"HSE06": -69.9, "DD-PBE0": -66.2, "PBEsol": -60.4, "PBEsol on the mesh": -60.3}, "core's_part_of_a_in_HSE06_MHz": -231, "axial_b_MHz": {"HSE06": 7.72, "DD-PBE0": 7.79, "r²SCAN": 7.21, "PBEsol": 7.69, "PBEsol on the mesh": 7.82}, "principal_values_in_HSE06_MHz": [-84.8, -70.4, -54.5], "quadrupole_coupling_eQVzz/h_MHz": {"HSE06": 1.38, "DD-PBE0": 1.43, "r²SCAN": 1.46, "PBEsol": 1.63, "PBEsol on the mesh": 1.71}, "η_in_HSE06": 0.99}, {"nucleus": "³¹P", "count": 1, "role": "the defect's own", "place_Å": "0.79 1.34 0.03", "from_the_nearest_atom_with_the_most_spin_Å": 3.11, "neighbours": "4 C at 1.76 to 1.83 Å", "spin_on_each_atom": {"HSE06": 0.01, "DD-PBE0": 0.013, "r²SCAN": 0.015, "PBEsol": 0.02, "PBEsol on the mesh": 0.019}, "spin_in_its_sphere_in_HSE06": {"s": 0.004, "p": 0.007, "d": -0.001}, "isotropic_a_MHz": {"HSE06": 45.9, "DD-PBE0": 55.3, "r²SCAN": 66.2, "PBEsol": 88.0, "PBEsol on the mesh": 85.8}, "axial_b_MHz": {"HSE06": 2.42, "DD-PBE0": 2.45, "r²SCAN": 2.51, "PBEsol": 2.41, "PBEsol on the mesh": 2.45}, "principal_values_in_HSE06_MHz": [50.7, 43.6, 43.3], "axis_of_b_in_HSE06": "0.07 0.95 0.29"}, {"nucleus": "²⁹Si", "count": 1, "place_Å": "0.75 -4.02 0.03", "from_the_nearest_atom_with_the_most_spin_Å": 3.09, "neighbours": "4 C at 1.84 to 1.90 Å", "spin_on_each_atom": {"HSE06": 0.009, "DD-PBE0": 0.01, "r²SCAN": 0.011, "PBEsol": 0.013, "PBEsol on the mesh": 0.012}, "spin_in_its_sphere_in_HSE06": {"s": 0.004, "p": 0.004, "d": -0.001}, "isotropic_a_MHz": {"PBEsol": -24.9, "PBEsol on the mesh": -19.4}, "axial_b_MHz": {"HSE06": -0.87, "DD-PBE0": -0.86, "r²SCAN": -0.88, "PBEsol": -0.85, "PBEsol on the mesh": -0.91}, "principal_values_in_HSE06_MHz": [-19.2, -16.7, -16.5], "axis_of_b_in_HSE06": "0.79 -0.56 0.26"}, {"nucleus": "²⁹Si", "count": 2, "place_Å": "-3.88 -1.33 0.03", "from_the_nearest_atom_with_the_most_spin_Å": 3.09, "neighbours": "4 C at 1.84 to 1.90 Å", "spin_on_each_atom": {"HSE06": 0.008, "DD-PBE0": 0.01, "r²SCAN": 0.011, "PBEsol": 0.013, "PBEsol on the mesh": 0.013}, "spin_in_its_sphere_in_HSE06": {"s": 0.004, "p": 0.004}, "isotropic_a_MHz": {"HSE06": -16.4, "DD-PBE0": -18.2, "r²SCAN": -20.2, "PBEsol": -22.9, "PBEsol on the mesh": -21.6}, "axial_b_MHz": {"HSE06": -0.97, "DD-PBE0": -0.96, "r²SCAN": -0.96, "PBEsol": -0.89, "PBEsol on the mesh": -0.94}, "principal_values_in_HSE06_MHz": [-18.3, -15.6, -15.3], "axis_of_b_in_HSE06": "0.89 0.39 -0.25"}, {"nucleus": "²⁹Si", "count": 1, "place_Å": "-2.33 1.32 0.04", "from_the_nearest_atom_with_the_most_spin_Å": 3.08, "neighbours": "4 C at 1.83 to 1.93 Å", "spin_on_each_atom": {"HSE06": 0.009, "DD-PBE0": 0.01, "r²SCAN": 0.011, "PBEsol": 0.014, "PBEsol on the mesh": 0.012}, "spin_in_its_sphere_in_HSE06": {"s": 0.004, "p": 0.004, "d": -0.001}, "isotropic_a_MHz": {"PBEsol": -24.6, "PBEsol on the mesh": -18.2}, "axial_b_MHz": {"HSE06": -0.78, "DD-PBE0": -0.76, "r²SCAN": -0.76, "PBEsol": -0.67, "PBEsol on the mesh": -0.82}, "principal_values_in_HSE06_MHz": [-18.3, -16.1, -15.9], "axis_of_b_in_HSE06": "-0.14 0.95 0.26"}, {"nucleus": "²⁹Si", "count": 1, "place_Å": "-2.34 -0.43 -2.48", "from_the_nearest_atom_with_the_most_spin_Å": 3.04, "neighbours": "4 C at 1.85 to 1.90 Å", "spin_on_each_atom": {"HSE06": 0.007, "DD-PBE0": 0.008, "r²SCAN": 0.009, "PBEsol": 0.011, "PBEsol on the mesh": 0.01}, "spin_in_its_sphere_in_HSE06": {"s": 0.003, "p": 0.003}, "isotropic_a_MHz": {"HSE06": -15.8, "DD-PBE0": -17.2, "r²SCAN": -18.7, "PBEsol": -20.6, "PBEsol on the mesh": -19.9}, "axial_b_MHz": {"HSE06": -0.85, "DD-PBE0": -0.81, "r²SCAN": -0.79, "PBEsol": -0.66, "PBEsol on the mesh": -0.7}, "principal_values_in_HSE06_MHz": [-17.5, -15.1, -14.7], "axis_of_b_in_HSE06": "0.19 -0.08 0.98"}, {"nucleus": "²⁹Si", "count": 1, "place_Å": "-2.32 -4.02 0.03", "from_the_nearest_atom_with_the_most_spin_Å": 3.09, "neighbours": "4 C at 1.85 to 1.90 Å", "spin_on_each_atom": {"HSE06": 0.009, "DD-PBE0": 0.01, "r²SCAN": 0.011, "PBEsol": 0.013, "PBEsol on the mesh": 0.013}, "spin_in_its_sphere_in_HSE06": {"s": 0.003, "p": 0.005, "d": -0.001}, "isotropic_a_MHz": {"HSE06": -15.2, "DD-PBE0": -16.9, "PBEsol": -21.6, "PBEsol on the mesh": -20.2}, "axial_b_MHz": {"HSE06": -1.08, "DD-PBE0": -1.11, "r²SCAN": -1.14, "PBEsol": -1.18, "PBEsol on the mesh": -1.14}, "principal_values_in_HSE06_MHz": [-17.4, -14.2, -14.1], "axis_of_b_in_HSE06": "0.75 0.63 -0.23"}, {"nucleus": "¹³C", "count": 1, "place_Å": "-0.78 -1.34 2.02", "from_the_nearest_atom_with_the_most_spin_Å": 2.05, "neighbours": "3 Si at 1.84 to 1.85 Å and 1 V at 2.05 Å", "spin_on_each_atom": {"HSE06": -0.001, "DD-PBE0": 0.003, "r²SCAN": 0.003, "PBEsol": 0.007, "PBEsol on the mesh": 0.008}, "spin_in_its_sphere_in_HSE06": {"s": -0.004, "p": -0.019}, "isotropic_a_MHz": {"HSE06": -13.8, "DD-PBE0": -13.2, "r²SCAN": -11.8, "PBEsol": -12.2, "PBEsol on the mesh": -12.6}, "core's_part_of_a_in_HSE06_MHz": 1.67, "axial_b_MHz": {"HSE06": 0.6, "DD-PBE0": 0.58, "r²SCAN": 0.55, "PBEsol": 0.48, "PBEsol on the mesh": 0.46}, "principal_values_in_HSE06_MHz": [-14.6, -14.2, -12.6], "axis_of_b_in_HSE06": "-0.03 -0.02 1.00"}], "agreement_between_methods": {"about": "Each is against HSE06. The overlap is 1 − Σ|s − s′|/Σ(|s| + |s′|) over all atoms, and is 1 where their spins are the same. The counts and the mean are over the shells above that have a principal value of 5 MHz or more in HSE06, and the mean is of the changes' sizes, in the principal value whose axis lies nearest to that of HSE06's largest.", "DD-PBE0": {"overlap_of_the_atoms'_spins": 0.98, "shells_with_the_same_sign_of_a": "8 of 8", "same_strongest_shell": true, "mean_change_in_the_largest_principal_value_percent": 9}, "r²SCAN": {"overlap_of_the_atoms'_spins": 0.97, "shells_with_the_same_sign_of_a": "8 of 8", "same_strongest_shell": false, "mean_change_in_the_largest_principal_value_percent": 28}, "PBEsol": {"overlap_of_the_atoms'_spins": 0.91, "shells_with_the_same_sign_of_a": "8 of 8", "same_strongest_shell": false, "mean_change_in_the_largest_principal_value_percent": 35}}, "host_crystal": {"space_group": "P6_3mc", "primitive_cell_Å": ["3.0779 0.0000 0.0000", "-1.5390 2.6655 0.0000", "0.0000 0.0000 10.0772"], "supercell_matrix": [[0, 4, 0], [2, -1, -1], [-5, -2, 0]], "nearest_image_Å": 12.3}, "run_times": ["a rough start in PBEsol or PBEsol+U, an HSE06 relaxation, and the couplings in HSE06 and then in the three other methods, and in PBEsol on a mesh, in VASP (160 atoms): 4,412 s on 16 vCPUs (AMD EPYC)."]}